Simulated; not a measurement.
{"formula": "YRuPtSi2", "space_group": "I-4m2", "property": "optical response and colour of a metal", "method": {"name": "r²SCAN", "program": "dft", "known_error": "In our tests on 21 metals, its reflectance near 633 nm missed the measured one by 4 percentage points in the median, but by 19 to 28 in copper, TiN and AuAl₂, and in an earlier test by 38 in VN."}, "notes": ["The spectrum is that of independent particles, without local fields or spin–orbit coupling. The free electrons' damping isn't calculated, but taken as 0.1 eV. The transitions between bands are smeared by 0.1 eV, and their lifetimes, which would smooth peaks and dips, are left out.", "A reflectance is a flat surface's at normal incidence, and the colour is that of its mirror reflection in daylight. They and ε are means over polarisations. The film is free-standing and has that mean ε, and the sunlight is AM1.5G. The sphere is far smaller than the wavelength, and a value for a range is a mean over photon energy.", "The lowest plasmon is taken as the first energy at which ε₁ rises through zero with an ε₂ under 2, or under 5 if that zero is sharp. The strongest peak of energy loss can lie far higher. Over 8 eV ε₁ often grazes zero, so the plasmon can be many eV wide, and another zero could have counted. Its energy hasn't been tested against measurement."], "structure": {"cell": {"a": 4.066, "c": 9.998}, "sites": [["Y", "2a", 0, 0, 0], ["Ru", "2c", 0, 0.5, 0.25], ["Pt", "2d", 0, 0.5, 0.75], ["Si", "4e", 0, 0, 0.3787]], "relaxed_in": "r²SCAN", "starting_structure": "a guess, made by putting other elements into another crystal's structure, and relaxing or resizing it with learned potentials"}, "values": {"unscreened_plasma_energy_of_free_electrons_eV": 4.34, "least_unscreened_plasma_energy_over_polarisations_eV": 3.78, "polarisation_of_plasmon_and_onset": "along c", "lowest_plasmon_eV": 17.69, "interband_onset_eV": null, "reflectance_percent": {"450 nm": 38, "550 nm": 53, "633 nm": 52, "650 nm": 52}, "permittivity_at_633_nm": {"ε1": 2.8, "ε2": 19}, "interband_ε2": {"0.5 eV": 29, "0.75 eV": 30, "1 eV": 30, "1.25 eV": 22, "1.5 eV": 20, "2 eV": 20, "3 eV": 9.8, "5 eV": 8.1}, "colour_CIELAB": {"L*": 77, "a*": -3, "b*": 14, "C*": 14}, "sunlight_absorbed_by_an_opaque_piece_percent": 46, "daylight_through_a_10_nm_film_percent": 28, "width_of_hyperbolic_range_eV": 0.0, "absorption_of_a_small_sphere_in_water_um2_per_um3": {"400 to 700 nm": 19, "700 to 1350 nm": 5.2}, "mean_interband_ε2_from_800_to_2500_nm": 26}, "ground_state": {"method": "r²SCAN", "program": "dft", "energy_above_hull_meV_per_atom": 1, "magnetic_order": "none"}, "notes_on_the_results": {"notes": ["The free electrons' plasma energy is 4.34 eV (3.8 across c and 5.3 along c). The plasmon is given for light polarised along c, where the crystal conducts best. That polarisation's ε₁ first rises through zero at 2.56 eV, but with an ε₂ of 6.0 that is too damped to count as a plasmon. The lowest zero that is sharp, or has little loss, is the plasmon at 17.69 eV.", "Up to 8 eV, the mean ε₂ of the transitions between bands has a local peak of 30 at 0.7 eV. For light polarised along c, the ε₂ of the transitions between bands is already over 1 at 0.3 eV, the lowest energy that is looked at, so no onset is given. A clear window, in which it stays under 1 just above the plasmon, is looked for only where the plasmon lies under 5 eV.", "At 633 nm, by axis, ε is 5.8 + 24i across c and −3.1 + 9.5i along c. Depending on the polarisation, it reflects 53% across c and 50% along c, a contrast of 4 points by the unrounded values.", "Between 0.5 and 5 eV, a small sphere of it in water absorbs with its most prominent peak at 2.53 eV, where its cross-section for each volume is 25 μm² per μm³ and ε is −0.33 + 6.2i. By 5 eV that cross-section has risen further, to 42. The sphere's plasmon needs ε₁ near −3.5 and a small ε₂.", "From 0.74 eV to 2.08 eV, ε₁ is negative for one polarisation and positive for another, and that is the widest of several such stretches. But to count as hyperbolic it has to be larger in size than ε₂ in both, and no such range is 0.05 eV wide. Within that stretch it comes nearest at 0.96 eV, where ε is 11 + 23i across c and −30 + 51i along c."]}, "run_times": {"this_property": ["r²SCAN single point with independent-particle optics (5 atoms, 864 k-points, 41 empty bands, k·p interpolation between the k-points): 5.7 min on 4 vCPUs (AMD EPYC)."]}}